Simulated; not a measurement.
{"formula": "BaAu2Al3", "space_group": "C2/m", "property": "Mössbauer parameters", "of": {"nucleus": "197Au"}, "method": {"name": "r²SCAN", "program": "dft", "known_error": "Those of linear gold(I) were 11 to 38% too small, and those of square-planar gold(III) up to 1.9 mm/s off, most of all where the measured one is near zero."}, "notes": ["Spin–orbit coupling is left out, which can move the gradients at and beside Au. In our tests it moved some heavy elements' by next to nothing, and Bi's in Bi₂Se₃ by over half.", "The line was fitted to shifts from −1.47 to +2.45 mm/s, so one outside that range may be further off."], "caution": "Some of these results are doubtful; see the notes after them.", "values": {"sites": {"Au1": {"isomer_shift_mm_per_s": null, "quadrupole_splitting_mm_per_s": -1.21, "Vzz_1e21_V_per_m2": -10.4, "asymmetry": 0.78, "Vzz_axis": "along b"}, "Au2": {"isomer_shift_mm_per_s": null, "quadrupole_splitting_mm_per_s": -1.26, "Vzz_1e21_V_per_m2": -11.4, "asymmetry": 0.54, "Vzz_axis": "along a"}}}, "structure": {"cell": {"a": 16.455, "b": 4.318, "c": 8.231, "beta": 113.68}, "sites": [["Ba", "4i", 0.1521, 0, 0.0708], ["Au", "4i", 0.1784, 0, 0.6291], ["Au", "4i", 0.4794, 0, 0.8084], ["Al", "4i", 0.0281, 0, 0.3601], ["Al", "4i", 0.3174, 0, 0.5615], ["Al", "4i", 0.4062, 0, 0.3362]], "relaxed_in": "r²SCAN", "starting_structure": "a calculated one from the Alexandria database"}, "ground_state": {"method": "r²SCAN", "program": "dft", "energy_above_hull_meV_per_atom": 57, "magnetic_order": "none"}, "notes_on_the_results": {"notes": ["The parameters are for atoms at rest. Velocities are for the γ ray of 77.3 keV. The splitting has the sign of eQVzz, for the ground level's tabulated quadrupole moment Q of +547 mb (Stone, IAEA, INDC(NDS)-0833, 2021). A site's number counts its element's sites in the structure's order.", "At Au1 the isomer shift comes out as +5.26 mm/s.", "At Au1, a coarser mesh of k-points changes the quadrupole splitting by 0.06 mm/s.", "At Au2 the isomer shift comes out as +5.27 mm/s.", "At Au2, a coarser mesh of k-points changes the quadrupole splitting by 0.07 mm/s.", "By Löwdin's projections in the DFT code, Au1's d orbitals hold 9.55 electrons, and dxy + dx²−y² − (dxz + dyz)/2 − dz² is +0.03, with z along the axis of Vzz; Au2's d orbitals hold 9.59 electrons, and dxy + dx²−y² − (dxz + dyz)/2 − dz² is +0.02, with z along the axis of Vzz. These counts move charge from anions to cations, so they compare only between sites with like neighbours, and to about 0.03 electron. A positive imbalance makes Vzz more positive, but uneven p orbitals, which aren't counted, often outweigh it.", "The isomer shift is against a source in Pt, from the density at the nucleus by a straight line that is fitted to the measured shifts of 12 sites. It misses those by nearly a fifth of their range, so the shift isn't given as a value."]}, "run_times": {"this_property": ["r²SCAN single point with electric field gradients (12 atoms, 864 k-points): 39 s on 4 vCPUs (AMD EPYC).", "r²SCAN single point with electric field gradients on a coarser k-mesh as a check (12 atoms, 384 k-points): 87 s on 4 vCPUs (Intel Xeon).", "r²SCAN single point (12 atoms, 384 k-points): 11 s on 16 vCPUs (AMD EPYC).", "Together these used 11 vCPU-minutes."]}}